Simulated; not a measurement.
{"formula": "Ba4RhS", "space_group": "C2/m", "property": "relaxed structure and formation energy", "method": {"name": "r²SCAN+rVV10", "program": "dft", "known_error": "On layered crystals in our tests, it missed measured formation enthalpies by 0.08 eV per atom and volumes by 1.9% on average. Its competing phases and elements may have used any of our builds. Put on one zero, their energies agreed within 0.13 meV per atom in nine of ten, but about one magnetic run in fifty ended in another state."}, "notes": ["A learned potential took the relaxation's first steps, and DFT finished it. No distortion of lower symmetry was looked for, except any that an order of spins or orbitals brings, so the crystal may be unstable against one.", "In our tests the cohesive energies of 22 transition metals missed by 0.4 eV per atom on average, and a compound carries its elements' errors in proportion.", "The states at the Fermi level are averaged over about 0.1 eV.", "A label such as Ba1 counts that element's sites, in the structure's order.", "The formation energy is relative to bcc Ba, fcc Rh and orthorhombic S₈."], "structure": {"cell": {"a": 15.2, "b": 4.501, "c": 7.908, "beta": 100.85}, "sites": [["Ba", "4i", 0.1099, 0, 0.3536], ["Ba", "4i", 0.3863, 0, 0.1263], ["Rh", "2a", 0, 0, 0], ["S", "2d", 0, 0.5, 0.5]], "relaxed_in": "r²SCAN+rVV10", "before_relaxation": {"source": "a calculated one from the Alexandria database", "space_group": "C2/m", "cell": {"a": 15.428, "b": 4.556, "c": 8.027, "beta": 100.59}, "sites": [["Ba", "4i", 0.1097, 0, 0.3559], ["Ba", "4i", 0.3868, 0, 0.1278], ["Rh", "2a", 0, 0, 0], ["S", "2d", 0, 0.5, 0.5]]}}, "values": {"formation_energy_eV_per_atom": -0.886, "cohesive_energy_eV_per_atom": 3.85, "band_gap_eV": 0.0, "states_at_fermi_level_per_eV_per_atom": 0.53, "unenhanced_sommerfeld_coefficient_mJ_per_K2_per_mol_of_atoms": 1.25, "density_g_per_cm3": 4.28, "volume_Å3_per_atom": 44.28, "magnetic_order": "antiferromagnetic", "kind_of_order_is_decided_in_this_method": true, "net_moment_μB_per_formula_unit": 0.0, "dimensions_of_bonding": 2, "is_polar": false, "nearest_neighbours_Å": {"Ba–Rh": 2.97, "Ba–S": 3.13}, "neighbours": {"Ba1": "1 Rh at 2.97 Å and 2 S at 3.15 Å", "Ba2": "2 Rh at 3.11 Å and 1 S at 3.13 Å", "Rh": "6 Ba (2 at 2.97 and 4 at 3.11 Å) [octahedron, angles 87 to 93°]", "S": "6 Ba (2 at 3.13 and 4 at 3.15 Å) [SBa₆ octahedron, angles 84 to 96°]"}, "energy_above_hull_meV_per_atom": null}, "notes_on_the_results": {"notes": ["The energy above the hull has no value, since the competing phases weren't searched for spins that no one atom holds, which could lower them too. Nor were the elements, so the formation energy may be too low. The crystal's state without spin lies at least 65 meV per atom above the hull, by our list of measured and predicted phases in the same method, and perhaps much more.", "The strongest bonds, judged by their lengths, form layers, and the shortest contact between those is Ba–Ba at 4.81 Å.", "The spin density's absolute value adds up to 1.11 μB per formula unit, and the moments within atomic spheres, without their signs, to 0.07. Before it's relaxed, this state lies 6.6 meV per atom below the one without spin. Another pattern of the spins is too close in energy to rank, so the pattern is in doubt, and with it the bands near the Fermi level. DFT often gives a metal weak moments that the real one lacks, so this one's may not be real."]}, "run_times": {"relaxation_and_ground_state": ["The learned potential PET-MAD, first guess at the structure, which DFT may not use (6 atoms): 15 s on 4 vCPUs (AMD EPYC).", "r²SCAN+rVV10 single point, 2 runs (6 atoms): 7 s (128 k-points, light settings) and 22 s (36 k-points, spin-polarised) on 4 vCPUs (AMD EPYC).", "r²SCAN+rVV10 single point (6 atoms, 128 k-points, spin-polarised, light settings): 8 s on 16 vCPUs (AMD EPYC).", "r²SCAN+rVV10 relaxation, 3 runs (6 atoms): from 19 s (384 k-points, 5 steps) to 73 s (160 k-points, spin-polarised, 6 steps) on 16 vCPUs, summing to 2.1 min.", "r²SCAN+rVV10 single point, 25 runs: from 9 s (6 atoms, 72 k-points, light settings) to 6.7 min (12 atoms, 192 k-points, spin-polarised) on 4 vCPUs (Intel Xeon), summing to 30 min.", "r²SCAN+rVV10 relaxation, 2 runs (12 atoms, spin-polarised): 37 s (192 k-points, 2 steps) and 1.9 min (84 k-points, 6 steps) on 16 vCPUs (Intel Xeon).", "r²SCAN+rVV10 single point with band energies (12 atoms, 192 k-points, bands at 157 k-points, spin-polarised): 2.7 min on 16 vCPUs (Intel Xeon).", "Together these used 4.0 vCPU-hours."]}}